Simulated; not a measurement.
{"formula": "NdTmS3", "space_group": "P2_1/m", "property": "effective masses", "method": {"name": "r²SCAN without spin–orbit coupling or phonons, as the bare bands' conductivity masses, averaged over each edge's carriers at 300 K", "program": "Our DFT code and BoltzTraP2 26.3.1", "known_error": "We have no test with 4f electrons in the core, and in our tests against HSE06 with spin–orbit coupling, r²SCAN's mean masses were 8% off for the electrons of 12 semiconductors and 13% off for the holes of nine, which were mostly too light."}, "notes": ["A carrier's mass is the harmonic mean over directions.", "The distance to the next band is the least at one k-point, among the states within 0.1 eV of the edge.", "Real 4f levels, which are left out, can lie within the gap, and then take the place of a band edge.", "The remaining notes are on the crystal's structure and ground state.", "A real form can lie above another if it is made at high pressure or temperature. DFT can also misrank two forms, as r²SCAN puts rutile above anatase, and hcp Co above bcc.", "Nd and Tm are calculated as trivalent, with their 4f electrons held in the core, so those moments and levels are left out. Their PAW files are pslibrary's, regenerated with an added f projector that was set by agreement with VASP.", "Tm's empty 4f level may really lie below the conduction band, and narrow the gap."], "structure": {"cell": {"a": 10.987, "b": 3.937, "c": 21.419, "beta": 101.37}, "sites": [["Nd", "2e", 0.0888, 0.25, 0.3631], ["Nd", "2e", 0.2015, 0.25, 0.0372], ["Nd", "2e", 0.307, 0.25, 0.2332], ["Nd", "2e", 0.6953, 0.25, 0.2663], ["Tm", "2e", 0.031, 0.25, 0.8514], ["Tm", "2e", 0.1805, 0.25, 0.5456], ["Tm", "2e", 0.4466, 0.25, 0.9165], ["Tm", "2e", 0.5226, 0.25, 0.5876], ["S", "2e", 0.0363, 0.25, 0.2289], ["S", "2e", 0.1267, 0.25, 0.663], ["S", "2e", 0.2549, 0.25, 0.8235], ["S", "2e", 0.364, 0.25, 0.4645], ["S", "2e", 0.4533, 0.25, 0.1344], ["S", "2e", 0.4955, 0.25, 0.7198], ["S", "2e", 0.6434, 0.25, 0.0139], ["S", "2e", 0.6575, 0.25, 0.4013], ["S", "2e", 0.7486, 0.25, 0.6731], ["S", "2e", 0.7964, 0.25, 0.865], ["S", "2e", 0.9152, 0.25, 0.537], ["S", "2e", 0.9417, 0.25, 0.0554]], "relaxed_in": "r²SCAN", "starting_structure": "a calculated one from the Materials Project"}, "values": {"electron_mass_mₑ": 0.45, "electron_masses_by_direction_mₑ": {"along b": 0.33, "at 15° from a": 0.54, "at 15° from the normal to the ab plane": 0.58}, "electron_density_of_states_mass_mₑ": 0.45, "effective_density_of_conduction_states_at_300_K_per_cm3": 7.5e+18, "conduction_bottom_at": "Γ", "distance_to_the_next_conduction_band_eV": 0.21, "hole_mass_mₑ": 0.79, "hole_masses_by_direction_mₑ": {"at 15° from the normal to the bc plane": 0.42, "along b": 1.4, "at 15° from c": 1.5}, "hole_density_of_states_mass_mₑ": 0.83, "effective_density_of_valence_states_at_300_K_per_cm3": 1.9e+19, "valence_top_at": "Γ", "distance_to_the_next_valence_band_eV": 0.05}, "ground_state": {"method": "r²SCAN", "program": "our DFT code", "energy_above_hull_meV_per_atom": 8, "magnetic_order_without_4f_moments": "none"}, "notes_on_the_results": {"notes": ["The remaining notes are on the crystal's structure and ground state.", "The crystal lies 8 meV per atom above another structure of this formula, one built by analogy with a form of NdLuS₃, in space group Cmcm.", "At its size, the gap in r²SCAN is typically 20 to 40% too narrow, by our tests, and can be under half the real one."]}, "run_times": {"this_property": ["Our DFT code, r²SCAN single point with band energies, 6 runs (40 atoms, 24 k-points): from 28 s (bands at 25 k-points) to 1.8 min (bands at 320 k-points) on 16 vCPUs (AMD EPYC), summing to 6.6 min.", "BoltzTraP2, band interpolation and Boltzmann transport (40 atoms, 8 bands, 253 irreducible k-points): 8 s on 4 vCPUs (AMD EPYC).", "Together these used 1.8 vCPU-hours."]}}